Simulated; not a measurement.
{"formula": "Sr3MnTi2O9", "space_group": "P-3m1", "property": "altermagnetism and spin splitting", "method": {"name": "r²SCAN+U (U = 1.7 eV on Mn and 1.4 eV on Ti)", "program": "dft", "known_error": "Its classing of a given order agreed with a second analysis for all 137 antiferromagnets in our tests, so it is as sure as the calculated order and structure."}, "notes": ["These values belong to the calculated collinear order, which may well not be the real one, and another order would have others.", "The remaining notes are on the crystal's structure and ground state.", "In our tests on oxides, the gap in r²SCAN with a U missed measured ones by 0.5 eV on average, and was about as often too wide as too narrow.", "r²SCAN+U can choose the wrong magnetic order, or give one to a crystal that really has none."], "caution": "The crystal's structure or ground state is in some doubt; see the notes after the results.", "values": {"is_altermagnet": false, "largest_spin_moment_within_a_sphere_μB": 2.55}, "structure": {"cell": {"a": 5.473, "c": 6.705}, "sites": [["Sr", "1a", 0, 0, 0], ["Sr", "2d", "1/3", "2/3", 0.3359], ["Mn", "1b", 0, 0, 0.5], ["Ti", "2d", "1/3", "2/3", 0.8301], ["O", "3e", 0.5, 0, 0], ["O", "6i", 0.1639, 0.8361, 0.6634]], "relaxed_in": "r²SCAN+U (U = 1.7 eV on Mn and 1.4 eV on Ti)", "starting_structure": "a calculated one from the Alexandria database"}, "ground_state": {"method": "r²SCAN+U", "program": "dft", "energy_above_hull_meV_per_atom": 0, "magnetic_order": "antiferromagnetic"}, "notes_on_the_results": {"notes": ["In the calculated order, spins are opposed in 2/3 of the Mn–Mn pairs at 5.47 Å and in none at 6.70 Å. The real crystal's pattern can be another.", "It isn't an altermagnet, since a translation takes one spin's atoms to the other's, which makes the two spins' bands the same at every k-point. None of the orders that were searched is one.", "The remaining notes are on the crystal's structure and ground state.", "A non-collinear magnetic order, of which none was calculated, is likely to be lower."]}}